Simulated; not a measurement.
{"formula": "ZrIn2", "space_group": "I4_1/amd", "property": "electron–phonon coupling and superconductivity", "method": {"name": "Harmonic phonons and their coupling to the electrons by linear response in r²SCAN, without spin–orbit coupling, and then the isotropic Eliashberg equations, with an assumed μ* of 0.13, the conventional value (arXiv:cond-mat/9604124), which we take at the phonons' root mean square energy", "program": "dft", "known_error": "In our tests on 39 superconductors it gave 0.3 to 5.5 times the measured transition temperature, and typically 1.3 times, on 20 its λ was typically 1.5 times the value inferred from experiment, and a few metals that hardly superconduct, or don't, got transitions of up to 12 K."}, "notes": ["The mesh of phonons stands for a supercell 13 Å wide. The electrons' smearing of 0.4 eV, with which the phonons were calculated, can hide a weak charge-density wave. For the sums over the Fermi surface, the phonons and their coupling were interpolated onto a much denser mesh.", "A transition temperature of zero means that none was found down to 0.1 K."], "caution": "Some of these results are doubtful; see the notes after them.", "structure": {"origin_choice": 2, "cell": {"a": 4.406, "c": 27.369}, "sites": [["Zr", "8e", 0, 0.25, 0.2979], ["In", "8e", 0, 0.25, 0.1246], ["In", "8e", 0, 0.25, 0.787]], "relaxed_in": "r²SCAN", "starting_structure": "a calculated one from the Materials Project"}, "values": {"electron_phonon_coupling_lambda": 0.23, "lambda_by_the_element_that_moves": {"Zr": 0.08, "In": 0.15}, "three_lowest_branches_share_of_lambda_percent": 13, "most_strongly_coupled_share_of_the_zone_that_gives_half_of_lambda_percent": 46, "superconducting_temperature_K": 0.0, "superconducting_temperature_at_other_mu_star_K": {"0.10": 0, "0.16": 0}, "superconducting_temperature_anisotropic_K": 0.0, "sommerfeld_coefficient_with_phonon_enhancement_mJ_per_K2_per_mol_of_formula_units": 2.6, "states_of_both_spins_at_fermi_level_per_eV_per_atom": 0.3, "plasma_energy_eV": 3.5, "root_mean_square_fermi_speed_1e6_m_per_s": 0.59, "coupling_weighted_logarithmic_mean_phonon_energy_meV": 14, "coupling_weighted_root_mean_square_phonon_energy_meV": 16, "lambda_times_mean_square_phonon_energy_meV2": 59, "phonon_energy_below_which_half_of_lambda_lies_meV": 14, "highest_phonon_energy_meV": 25}, "ground_state": {"method": "r²SCAN", "program": "dft", "energy_above_hull_meV_per_atom": 0, "magnetic_order": "none"}, "notes_on_the_results": {"notes": ["With an eighth of the points on the mesh for the Fermi surface, λ comes out 6% higher. That is usually mostly the coarser mesh's own error, and no error bar. The full mesh's density of states is within 3% of the converged one. The phonons' own mesh wasn't refined. The phonons were calculated directly at none of the wavevectors that would double the primitive cell, so an instability there could be missed."]}, "run_times": {"this_property": ["r²SCAN single point, 2 runs (12 atoms): 8 s (49 k-points) and 19 s (324 k-points) on 4 vCPUs (AMD EPYC).", "r²SCAN relaxation (12 atoms, 144 k-points, 3 steps): 8 s on 16 vCPUs (AMD EPYC).", "r²SCAN DFPT electron–phonon coupling with its ground state, Boltzmann resistivity and Eliashberg equations (12 atoms, 243 k-points, 9-point q-mesh, 1,944-point fine k- and q-mesh): 2.5 h on 60 vCPUs (Intel Xeon).", "Together these used 152 vCPU-hours."]}}